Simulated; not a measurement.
{"formula": "La2ThPN5", "space_group": "I4/mcm", "property": "band gap", "method": {"name": "HSE06, without phonons or spin–orbit coupling, but for the values that name the coupling", "program": "dft", "known_error": "In our tests on 150 semiconductors to which it gave 1 to 4 eV, HSE06 missed the measured gap by 0.3 eV on average, and was up to about 1 eV too narrow in ionic ones."}, "notes": ["The change that spin–orbit coupling makes to the gap is from HSE06 made self-consistent with it.", "In our tests on 16 gaps under 4 eV, HSE06 with the coupling was 0.2 eV narrower than measured on average, and it can be 1 eV narrower in an ionic crystal.", "Coordinates of k are in the reciprocal axes of the conventional cell."], "structure": {"cell": {"a": 6.755, "c": 11.035}, "sites": [["La", "8h", 0.1756, 0.6756, 0], ["Th", "4a", 0, 0, 0.25], ["P", "4b", 0, 0.5, 0.25], ["N", "4c", 0, 0, 0], ["N", "16l", 0.1379, 0.6379, 0.34]], "relaxed_in": "r²SCAN", "starting_structure": "a calculated one from the Alexandria database"}, "values": {"band_gap_eV": 2.13, "gap_type": "indirect", "valence_top_at": "Γ", "conduction_bottom_at": "zone-boundary point k = (0, 0, 1)", "least_direct_gap_eV": 2.24, "least_direct_gap_at": "zone-boundary point k = (0, 0, 1)", "band_gap_with_spin_orbit_eV": 2.06, "least_direct_gap_with_spin_orbit_eV": 2.18}, "ground_state": {"method": "r²SCAN", "program": "dft", "energy_above_hull_meV_per_atom": 1, "band_gap_eV": 1.52, "band_gap_with_spin_orbit_eV": 1.46, "magnetic_order": "none"}, "run_times": {"this_property": ["HSE06 single point with band energies (18 atoms, 32 k-points, bands at 2 k-points): 10 s on 16 vCPUs (AMD EPYC).", "HSE06 single point (18 atoms, 16 k-points): 18 s on 16 vCPUs (Intel Xeon).", "HSE06+SOC single point (18 atoms, 16 k-points): 2.2 min on 16 vCPUs (Intel Xeon).", "Together these used 42 vCPU-minutes."]}}